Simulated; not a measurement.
{"formula": "SrRhInSn", "space_group": "R3m", "property": "band gap", "method": {"name": "HSE06, without phonons or spin–orbit coupling", "program": "dft", "known_error": "In our tests HSE06 closed several narrow gaps, of up to 0.3 eV, and an optical one of 0.75 eV. A zero can also be false where the real crystal has a lower symmetry."}, "structure": {"cell": {"a": 4.595, "c": 17.294}, "sites": [["Sr", "3a", 0, 0, 0], ["Rh", "3a", 0, 0, 0.1783], ["In", "3a", 0, 0, 0.5464], ["Sn", "3a", 0, 0, 0.7946]], "relaxed_in": "r²SCAN", "starting_structure": "a calculated one from the Alexandria database"}, "values": {"band_gap_eV": 0.0, "band_gap_with_spin_orbit_eV": null}, "ground_state": {"method": "r²SCAN", "program": "dft", "energy_above_hull_meV_per_atom": 101, "band_gap_eV": 0.0, "band_gap_with_spin_orbit_eV": 0.0, "magnetic_order": "none"}, "notes_on_the_results": {"notes": ["HSE06 with spin–orbit coupling wasn't run, since so plain a metal would have no gap with it either."]}, "run_times": {"this_property": ["HSE06 single point with band energies (4 atoms, 196 k-points, bands at 4 k-points): 27 s on 16 vCPUs (AMD EPYC)."]}}